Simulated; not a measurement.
{"formula": "LiCuMnO4", "space_group": "Imma", "property": "relaxed structure and formation energy", "method": {"name": "r²SCAN+U (U = 1.7 eV on Mn)", "program": "dft", "known_error": "On oxides and halides with a U in our tests, it missed measured formation enthalpies by 0.03 eV per atom and volumes by 1% on average. Its competing phases and elements may have used any of our builds. Put on one zero, their energies agreed within 0.13 meV per atom in nine of ten, but about one magnetic run in fifty ended in another state."}, "notes": ["A learned potential took the relaxation's first steps, and DFT finished it. No distortion of lower symmetry was looked for, except any that an order of spins or orbitals brings, so the crystal may be unstable against one.", "The hull is built from a list of measured and predicted phases of these elements, in the same method. Most of those were relaxed by a learned potential and then loosely by DFT, which in a few left the potential's cell as it was.", "The energies of the metals with a U, and of O₂, F₂ and Cl₂, each have a shift that is fitted to measured formation enthalpies.", "A label such as O1 counts that element's sites, in the structure's order.", "The formation energy is relative to bcc Li, fcc Cu, Mn's fitted energy and O₂'s fitted energy.", "Our list of phases has no other structure of this formula, so none was compared.", "The relaxed crystal is itself among the listed phases, one from the Materials Project.", "r²SCAN binds monovalent Cu in oxides too weakly against divalent Cu and the metal, by about 0.1 eV for each Cu atom in our test against measurement. So it makes Cu₂O unstable against CuO and Cu, though the real one is stable.", "r²SCAN+U can choose the wrong magnetic order, or give one to a crystal that really has none."], "caution": "Some of these results are doubtful; see the notes after them.", "values": {"formation_energy_eV_per_atom": -1.61, "energy_above_hull_meV_per_atom": 0, "band_gap_eV": 0.47, "gap_is_direct": false, "least_direct_gap_eV": 1.16, "density_g_per_cm3": 4.62, "volume_Å3_per_atom": 9.73, "magnetic_order": "ferrimagnetic", "kind_of_order_is_decided_in_this_method": true, "net_moment_μB_per_formula_unit": 1.0, "dimensions_of_bonding": 3, "is_polar": false, "nearest_neighbours_Å": {"Mn–O": 1.89, "Li–O": 1.93, "Cu–O": 1.97}, "neighbours": {"Li": "4 O (2 at 1.93 and 2 at 1.98 Å) [LiO₄ tetrahedron]", "Cu": "6 O (4 at 1.97 and 2 at 2.00 Å) [CuO₆ octahedron, angles 81 to 99°]", "Mn": "6 O (2 at 1.89 and 4 at 1.91 Å) [MnO₆ octahedron, angles 83 to 97°]", "O1": "2 Mn at 1.91 Å, 1 Li at 1.98 Å and 1 Cu at 2.00 Å", "O2": "1 Mn at 1.89 Å, 1 Li at 1.93 Å and 2 Cu at 1.97 Å"}, "shortest_distances_of_other_pairs_Å": {"Mn–Mn": 2.86, "Cu–Mn": 2.89, "Cu–Cu": 2.9, "Li–Cu": 3.36, "Li–Mn": 3.36, "Li–Li": 3.51}, "lowest_mixture_of_other_formulas": [{"formula": "Li9Cu3Mn12O32", "space_group": "R32", "share_of_atoms": 0.533, "formation_energy_eV_per_atom": -1.918, "structure_is_by_analogy": true}, {"formula": "Cu3O4", "space_group": "P2_1/c", "share_of_atoms": 0.267, "formation_energy_eV_per_atom": -0.753, "structure_is_by_analogy": true}, {"formula": "Li2MnO3", "space_group": "C2/m", "share_of_atoms": 0.171, "formation_energy_eV_per_atom": -2.198, "structure_is_from": "the Materials Project"}, {"formula": "O2", "share_of_atoms": 0.029}], "energy_above_that_mixture_meV_per_atom": -10}, "structure": {"cell": {"a": 5.724, "b": 5.801, "c": 8.202}, "sites": [["Li", "4e", 0, 0.25, 0.6207], ["Cu", "4a", 0, 0, 0], ["Mn", "4c", 0.25, 0.25, 0.25], ["O", "8h", 0, 0.031, 0.2434], ["O", "8i", 0.2308, 0.25, 0.0203]], "relaxed_in": "r²SCAN+U (U = 1.7 eV on Mn)", "before_relaxation": {"source": "a calculated one from the Materials Project", "space_group": "Imma", "cell": {"a": 5.771, "b": 5.851, "c": 8.447}, "sites": [["Li", "4e", 0, 0.25, 0.6207], ["Cu", "4a", 0, 0, 0], ["Mn", "4c", 0.25, 0.25, 0.25], ["O", "8h", 0, 0.0307, 0.2508], ["O", "8i", 0.2271, 0.25, 0.0221]]}}, "notes_on_the_results": {"notes": ["Through its 4 O, Li shares corners with 6 Cu and 6 Mn. Through its 6 O, Cu shares edges with 2 Cu and 4 Mn, and corners with 6 Li. Through its 6 O, Mn shares edges with 4 Cu and 2 Mn, and corners with 6 Li.", "Occupations of the d shells' natural orbitals, out of 1 for each spin, with U = 1.7 eV on Mn: Mn, majority 0.99 × 3, 0.52, 0.49 and minority 0.32 × 2, 0.12 × 2, 0.10.", "The electrons with a U may settle in several states, and this is the lowest that a search found in this cell.", "The band gap runs from the top of the valence bands at the zone-boundary point k = (0, 0, 1) in the minority spin to the bottom of the conduction bands at the zone-boundary point k = (0, 0, 1) in the other. The least direct gap within one spin lies at the zone-boundary point k = (0, 0, 1). Here k is in the reciprocal axes of the conventional cell.", "The crystal has moments on Cu, which has no U, and in our tests on such compounds the gap in r²SCAN+U was typically a third of HSE06's."]}, "run_times": {"relaxation_and_ground_state": ["The learned potential PET-OMat, first guess at the structure, which DFT may not use (14 atoms): 7 s on 4 vCPUs (Intel Xeon).", "r²SCAN+U single point, 20 runs (14 atoms): from 9 s (5×5×5 k-mesh, light settings) to 25 s (4×4×4 k-mesh, spin-polarised) on 4 vCPUs (Intel Xeon), summing to 5.1 min.", "r²SCAN+U single point, 14 runs (spin-polarised): from 11 s to 25 s (both of those: 28 atoms, 64 k-points, light settings) on 16 vCPUs, summing to 3.9 min.", "r²SCAN+U search for the lowest filling of the orbitals, 2 runs (14 atoms, 16 k-points, spin-polarised, light settings): 11 to 14 s each on 4 vCPUs (Intel Xeon).", "r²SCAN+U relaxation, 2 runs (14 atoms, 5×5×5 k-mesh, spin-polarised): 10 s (5 steps) and 14 s (6 steps) on 16 vCPUs (Intel Xeon).", "r²SCAN+U single point with band energies, 2 runs (14 atoms, 300 k-points, spin-polarised): 9 s (bands at 4 k-points) and 12 s (bands at 152 k-points) on 16 vCPUs.", "Together these used 97 vCPU-minutes."]}}